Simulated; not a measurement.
{"formula": "Th2Fe2Sn2C", "space_group": "C2/m", "property": "relaxed structure and formation energy", "method": {"name": "r²SCAN", "program": "our DFT code", "known_error": "On magnetic metals in our tests, it missed measured formation enthalpies by 0.08 eV per atom and volumes by 2% on average. Its competing phases and elements may have used any of our builds. Put on one zero, their energies agreed within 0.13 meV per atom in nine of ten, but about one magnetic run in fifty ended in another state."}, "notes": ["A learned potential took the relaxation's first steps, and DFT finished it. No distortion of lower symmetry was looked for, except any that an order of spins or orbitals brings, so the crystal may be unstable against one.", "The values with spin–orbit coupling rest on a further run, with no atom moved and the spins started along c. All the others leave it out. In our tests on ThN and ThTe, the coupling raised the formation energy by 0.01 eV per atom in our DFT code, but by 0.06 and 0.03 in VASP.", "The hull is built from a list of measured and predicted phases of these elements, in the same method. Most of those were relaxed by a learned potential and then loosely by DFT, which in a few left the potential's cell as it was.", "In our tests the cohesive energies of 22 transition metals missed by 0.4 eV per atom on average, and a compound carries its elements' errors in proportion.", "In our tests the cohesive energies of Th to Cm missed by up to 1 eV per atom.", "The states at the Fermi level are averaged over about 0.1 eV.", "Our list of phases has no other structure of this formula, so none was compared.", "r²SCAN puts the magnetic metals Cr, Fe and Co too low in energy beside many of their compounds, so one that has been made can seem unstable, most of all where that element is among its competing phases. In our tests, the formation energies of CoSb, Co₂P, Zr₂Co, HfCo₂, FeGe, FeSi and Cr₃Si lay about 0.1 to 0.2 eV per atom above measured ones, but those of Pt's alloys with Cr or Fe (CrPt₃, FePt, FePt₃ and Fe₃Pt) lay about as far below. r²SCAN puts grey tin, the reference for Sn, about 0.1 eV per atom too far below white tin, the metal (against the real difference in Mehl et al., arXiv:2010.07168). So a metal's formation energy can be about 0.1 eV too high for each Sn atom, as our fit to measured intermetallics also finds, with a wide scatter. That changes its energy above the hull only where elemental Sn is a competing phase.", "Thorium has no stable isotope, so this crystal is radioactive.", "r²SCAN can give a metal moments that are too large, or that the real one lacks, and can choose the wrong order."], "caution": "Some of these results are doubtful; see the notes after them.", "values": {"formation_energy_eV_per_atom": -0.358, "energy_above_hull_meV_per_atom": 49, "cohesive_energy_eV_per_atom": 5.41, "band_gap_eV": 0.0, "states_at_fermi_level_per_eV_per_atom": 0.32, "unenhanced_sommerfeld_coefficient_mJ_per_K2_per_mol_of_atoms": 0.76, "density_g_per_cm3": 9.42, "volume_Å3_per_atom": 20.79, "magnetic_order": "antiferromagnetic", "kind_of_order_is_decided_in_this_method": true, "net_moment_μB_per_formula_unit": 0.0, "formation_energy_with_spin_orbit_eV_per_atom": -0.362, "band_gap_with_spin_orbit_eV": 0.0, "states_at_fermi_level_with_spin_orbit_per_eV_per_atom": 0.32, "dimensions_of_bonding": 3, "is_polar": false, "nearest_neighbours_Å": {"Fe–C": 1.83, "Fe–Sn": 2.61, "Th–C": 2.73}, "neighbours": {"Th": "2 C at 2.73 Å (100° apart), 2 Fe at 3.06 Å, 5 Sn (1 at 3.25, 2 at 3.34 and 2 at 3.36 Å) and 1 Th at 3.53 Å [3 more Fe at 3.50 to 3.57 Å]", "Fe": "1 C at 1.83 Å, 3 Sn (2 at 2.61 and 1 at 2.67 Å) and 2 Th at 3.06 Å", "Sn": "3 Fe (2 at 2.61 and 1 at 2.67 Å), 1 Sn at 3.17 Å and 5 Th (1 at 3.25, 2 at 3.34 and 2 at 3.36 Å) [1 more Th at 3.81 Å]", "C": "2 Fe at 1.83 Å (180° apart) and 4 Th at 2.73 Å [CFe₂Th₄ octahedron, angles 80 to 100°]"}, "shortest_distances_of_other_pairs_Å": {"Fe–Fe": 3.2}, "lowest_mixture_of_other_formulas": [{"formula": "ThSn2", "space_group": "Cmcm", "share_of_atoms": 0.363, "formation_energy_eV_per_atom": -0.583, "structure_is_from": "the Materials Project"}, {"formula": "Th21Fe8Sn7C12", "space_group": "Fm-3m", "share_of_atoms": 0.298, "formation_energy_eV_per_atom": -0.521, "structure_is_by_analogy": true}, {"formula": "Fe", "share_of_atoms": 0.236}, {"formula": "ThC2", "space_group": "C2/c", "share_of_atoms": 0.102, "formation_energy_eV_per_atom": -0.393, "structure_is_from": "the Materials Project"}], "energy_above_that_mixture_meV_per_atom": 49}, "structure": {"cell": {"a": 11.757, "b": 4.169, "c": 7.543, "beta": 128.09}, "sites": [["Th", "4i", 0.4561, 0, 0.7302], ["Fe", "4i", 0.1774, 0, 0.0638], ["Sn", "4i", 0.1682, 0, 0.7006], ["C", "2a", 0, 0, 0]], "relaxed_in": "r²SCAN", "before_relaxation": {"source": "a calculated one from the Alexandria database", "space_group": "C2/m", "cell": {"a": 11.668, "b": 4.156, "c": 7.508, "beta": 129.04}, "sites": [["Th", "4i", 0.4588, 0, 0.7342], ["Fe", "4i", 0.1728, 0, 0.0558], ["Sn", "4i", 0.1719, 0, 0.7074], ["C", "2a", 0, 0, 0]]}}, "notes_on_the_results": {"notes": ["The formation energy is relative to fcc Th, ferromagnetic bcc Fe, grey Sn and graphite.", "In its magnetic order, a distortion shifts atoms by up to 0.02 Å, which is averaged out in the structure that is given."]}, "run_times": {"relaxation_and_ground_state": ["The learned potential PET-OMat, first guess at the structure, which DFT may not use (7 atoms): 8 s on 4 vCPUs (AMD EPYC).", "Our DFT code, r²SCAN single point, 17 runs (7 atoms): from 11 s (240 k-points, light settings) to 58 s (288 k-points, spin-polarised, light settings) on 4 vCPUs (Intel Xeon), summing to 8.7 min.", "Our DFT code, r²SCAN single point, 31 runs (spin-polarised): from 11 s (14 atoms, 120 k-points, light settings) to 1.9 min (28 atoms, 192 k-points) on 16 vCPUs (Intel Xeon), summing to 17 min.", "Our DFT code, r²SCAN relaxation, 13 runs (spin-polarised): from 13 s (7 atoms, 288 k-points, 3 steps) to 2.4 min (14 atoms, 180 k-points, 11 steps) on 16 vCPUs (Intel Xeon), summing to 14 min.", "Our DFT code, r²SCAN single point with band energies (28 atoms, 192 k-points, bands at 151 k-points, spin-polarised): 3.1 min on 16 vCPUs (Intel Xeon).", "Our DFT code, r²SCAN single point with density of states (28 atoms, 36 k-points, 288-point k-mesh for the density of states, spin-polarised): 87 s on 16 vCPUs (Intel Xeon).", "Our DFT code, r²SCAN+SOC single point with density of states (28 atoms, 36 k-points, 288-point k-mesh for the density of states): 5.7 min on 16 vCPUs (Intel Xeon).", "Together these used 12 vCPU-hours."]}}